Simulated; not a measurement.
{"formula": "KSi", "space_group": "I4_1/acd", "property": "orbital make-up of the electronic states", "method": {"name": "r²SCAN, with Löwdin's projections of the states", "program": "our DFT code", "known_error": "In our tests on 61 crystals, our DFT code and VASP agreed within 0.05 eV on a centre and 1 point on a share nine times in ten, but another choice of orbitals often changes a share by 10 to 60% of itself, and typically moves a centre by 0.1 eV, or by 0.3 for an early metal's d and 0.7 for a metal's p."}, "notes": ["Our DFT code projects the states on free atoms' orbitals, made orthogonal by Löwdin's method, and our own script averages over energy, so counts and shares are approximate.", "A shell's centre is the mean energy of the middle 80% of its filled states, over all its element's atoms, and its marks are the means around their 10% and 90% points. Its count includes its share of the bonds, so a formally empty shell has one too.", "Energies are from the valence-band top, and states are counted down to −17 eV. A shell may have gaps between its marks, so its centre is a mean and needn't be a level. Weight in a distant band can pull a mark far out, and the centre too.", "The shares of the highest filled and the lowest empty state are means over any states that are degenerate with them. Those within 0.3 eV can differ, since a flatter band nearby can outweigh that state.", "The remaining notes are on the crystal's structure and ground state.", "A real form can lie above another if it is made at high pressure or temperature. DFT can also misrank two forms, as r²SCAN puts rutile above anatase, and hcp Co above bcc.", "The gap in r²SCAN is typically 20 to 30% too narrow, by our tests."], "caution": "Some of these results are doubtful; see the notes after them.", "values": {"filled_shells": {"K 3p": {"electrons_per_atom": 6.0, "centre_eV": -14.79, "lower_mark_eV": -15.1, "upper_mark_eV": -14.6}, "Si 3p": {"electrons_per_atom": 3.1, "centre_eV": -1.67, "lower_mark_eV": -6.7, "upper_mark_eV": -0.3}}, "shares_within_0.3_eV_of_the_valence_band_top_percent": {"Si 3p": 92, "the rest": 8}, "shares_within_0.3_eV_of_the_conduction_band_bottom_percent": {"Si 3p": 24, "the rest": 76}, "shares_of_the_highest_filled_state_percent": {"Si 3p": 96, "the rest": 4}, "shares_of_the_lowest_empty_state_percent": {"Si 3p": 13, "the rest": 87}}, "structure": {"origin_choice": 2, "cell": {"a": 10.585, "c": 17.207}, "sites": [["K", "16e", 0.1427, 0, 0.25], ["K", "16f", 0.1221, 0.3721, 0.125], ["Si", "32g", 0.0614, 0.1531, 0.4242]], "relaxed_in": "r²SCAN", "starting_structure": "a calculated one from the Materials Project"}, "ground_state": {"method": "r²SCAN", "program": "our DFT code", "energy_above_hull_meV_per_atom": 15, "magnetic_order": "none"}, "notes_on_the_results": {"notes": ["The highest energy at which K 3p holds most of the states is −14.55 eV, and the next band begins 3.70 eV above that.", "The rest of the states lies in shells that aren't named, such as most elements' outer s, or in no orbital, as between the atoms. At the conduction-band bottom it is so large that the named shells are a poor description. Most metals' empty p shells aren't projected on, so their neighbours' counts and shares take in part of that weight.", "The remaining notes are on the crystal's structure and ground state.", "The crystal lies 15 meV per atom above another structure of this formula, a measured one (COD 8102921) in space group P-43n."]}, "run_times": {"this_property": ["Our DFT code, r²SCAN single point with density of states (32 atoms, 3×3×3 k-mesh, 7×7×7 k-mesh for the density of states): 71 s on 16 vCPUs (AMD EPYC)."]}}